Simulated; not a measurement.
{"formula": "Rb2GeBr4", "space_group": "I4/mmm", "property": "spin–orbit splittings at the band edges", "method": {"name": "r²SCAN with spin–orbit coupling", "program": "dft", "known_error": "In our tests on 11 semiconductors with no atom heavier than tellurium, r²SCAN's split-off energies were typically 5% under the measured ones (in Carrier and Wei, arXiv:cond-mat/0403409), while its gaps are usually too narrow, and its spin splittings have had only one test against measurement (Sakano et al., arXiv:1205.3005)."}, "notes": ["The bands, and so the gap, were made self-consistent with spin–orbit coupling, with no atom moved.", "The crystal has an inversion, which with time reversal keeps every level twofold, so no band's spins are split.", "Coordinates of k are in the reciprocal axes of the conventional cell.", "The remaining notes are on the crystal's structure and ground state.", "The gap of a halide in r²SCAN+rVV10 is typically 25 to 35% too narrow, by our tests."], "values": {"r²SCAN_gap_without_the_coupling_eV": 1.21, "r²SCAN_gap_with_the_coupling_eV": 1.14, "valence_top_at": "zone-boundary point k = (0.5, 0.5, 0)", "conduction_bottom_at": "zone-boundary point k = (0.5, 0.5, 0)", "valence_spin_splitting_meV": 0, "valence_spin_splitting_coefficient_α_eV_Å": 0, "conduction_spin_splitting_meV": 0, "conduction_spin_splitting_coefficient_α_eV_Å": 0}, "structure": {"cell": {"a": 5.405, "c": 17.09}, "sites": [["Rb", "4e", 0, 0, 0.3605], ["Ge", "2a", 0, 0, 0], ["Br", "4c", 0, 0.5, 0], ["Br", "4e", 0, 0, 0.1637]], "relaxed_in": "r²SCAN+rVV10", "starting_structure": "a calculated one from the Open Quantum Materials Database"}, "ground_state": {"method": "r²SCAN+rVV10", "program": "dft", "energy_above_hull_meV_per_atom": 28, "magnetic_order": "none"}, "notes_on_the_results": {"notes": ["Without the coupling, neither edge is a threefold level that lies clear of the other bands, so no split-off energy is given."]}, "run_times": {"this_property": ["r²SCAN single point, 2 runs (7 atoms): 7 s (36 k-points) and 9 s (147 k-points) on 4 vCPUs (Intel Xeon).", "r²SCAN single point with band energies, 4 runs (7 atoms, 36 k-points): from 6 s (bands at 7 k-points) to 10 s (bands at 16 k-points) on 4 vCPUs (Intel Xeon), summing to 32 s.", "r²SCAN+SOC single point with band energies (7 atoms, 36 k-points, with a search for the band edges over many further k-points): 9 s on 16 vCPUs (Intel Xeon).", "Together these used 5.6 vCPU-minutes."]}}